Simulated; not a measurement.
{"series": "Kinks every 4.5 periods in the A step (close-packed, with a square microfacet) between the (111) terraces of fcc crystals", "what_changes": "the crystal", "about": "These values are gathered from the members' own records, and the series may have further members that aren't given here. A pair of members is compared in the methods that have both. The methods disagree on it if two put it in opposite orders, each by more than any stated margin, and it's otherwise too close to tell if one is within that margin. Signs are counted likewise. A percentage is null where the mean size is within the margin. Agreement between methods doesn't show that they're right.", "quantities": [{"quantity": "the kink's energy, in meV", "methods_and_checks": [{"for": ["Al"], "about": "Single points in VASP on PBEsol's structures, each stretched to the method's own bulk lattice, at 0 K and with no reconstruction. The slabs are about 24 Å thick, with 0.6 eV of smearing. The k-mesh is about 1.4 times as dense each way as our usual one. The method missed our check against ten measured kink energies: r²SCAN+rVV10 was within about 35% on Cu, Ag and Ni, up to 53% high on Pt, and far off on Pb. It was far off on TiN too, in a comparison that isn't like for like."}, {"for": ["Cu"], "about": "Single points in VASP on PBEsol's structures, each stretched to the method's own bulk lattice, at 0 K and with no reconstruction. The slabs are about 18 Å thick, with 0.3 eV of smearing. The k-mesh is about 1.4 times as dense each way as our usual one. The method missed our check against ten measured kink energies: r²SCAN+rVV10 was within about 35% on Cu, Ag and Ni, up to 53% high on Pt, and far off on Pb. It was far off on TiN too, in a comparison that isn't like for like."}, {"for": ["Ir", "Rh"], "about": "Single points in VASP on PBEsol's structures, each stretched to the method's own bulk lattice, at 0 K and with no reconstruction. The slabs are about 12.5 Å thick, with 0.3 eV of smearing. The method missed our check against ten measured kink energies: r²SCAN+rVV10 was within about 35% on Cu, Ag and Ni, up to 53% high on Pt, and far off on Pb. It was far off on TiN too, in a comparison that isn't like for like."}, {"for": ["Pt"], "about": "Single points in VASP on PBEsol's structures, each stretched to the method's own bulk lattice, at 0 K and with no reconstruction. The slabs are about 18 Å thick, with 0.3 eV of smearing. The method missed our check against ten measured kink energies: r²SCAN+rVV10 was within about 35% on Cu, Ag and Ni, up to 53% high on Pt, and far off on Pb. It was far off on TiN too, in a comparison that isn't like for like."}], "members": [{"member": "Al", "note": "A numerical check moves PBEsol's 103 meV by 17 meV, so the values may be off by about as much.", "r²SCAN+rVV10": 93.0, "PBEsol": 103.0, "RPBE": 81.0, "LDA": 97.0}, {"member": "Cu", "r²SCAN+rVV10": 135.0, "PBEsol": 137.0, "RPBE": 110.0, "LDA": 149.0}, {"member": "Ir", "note": "A numerical check moves PBEsol's 288 meV by 49 meV, so the values may be off by about as much.", "r²SCAN+rVV10": 267.0, "PBEsol": 288.0, "RPBE": 228.0, "LDA": 299.0}, {"member": "Pt", "note": "In r²SCAN+rVV10, spin lowers the thinner kinked slab by 9 meV for each kink, so that method's values, which are without spin, aren't of its lowest state. The other methods weren't tried with spin.", "r²SCAN+rVV10": 176.0, "PBEsol": 187.0, "RPBE": 132.0, "LDA": 199.0}, {"member": "Rh", "note": "A numerical check moves PBEsol's 236 meV by 25 meV, so the values may be off by about as much.", "r²SCAN+rVV10": 217.0, "PBEsol": 236.0, "RPBE": 181.0, "LDA": 251.0}], "agreement": {"margin": 15.0, "all methods": {"on_each_member's_sign": {"agree": 5, "disagree": 0}, "on_each_pair's_order": {"agree": 10, "disagree": 0}}, "PBEsol against r²SCAN+rVV10": {"on_each_member's_sign": {"agree": 5, "disagree": 0}, "on_each_pair's_order": {"agree": 10, "disagree": 0}, "mean_difference": 12.6, "mean_absolute_difference_as_percent_of_the_mean_size": 7.1, "mean_absolute_difference_in_changes_between_members_as_percent_of_their_mean_size": 10.9}, "RPBE against r²SCAN+rVV10": {"on_each_member's_sign": {"agree": 5, "disagree": 0}, "on_each_pair's_order": {"agree": 10, "disagree": 0}, "mean_difference": -31.2, "mean_absolute_difference_as_percent_of_the_mean_size": 17.6, "mean_absolute_difference_in_changes_between_members_as_percent_of_their_mean_size": 18.1}, "LDA against r²SCAN+rVV10": {"on_each_member's_sign": {"agree": 5, "disagree": 0}, "on_each_pair's_order": {"agree": 10, "disagree": 0}, "mean_difference": 21.4, "mean_absolute_difference_as_percent_of_the_mean_size": 12.0, "mean_absolute_difference_in_changes_between_members_as_percent_of_their_mean_size": 18.1}}}]}